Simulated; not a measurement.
{"formula": "Y2CuB2", "space_group": "Cmmm", "property": "magnetic moments under pressure", "method": {"name": "r²SCAN, from cells of slightly less and more volume with the shape and atoms relaxed, at 0 K", "program": "dft", "known_error": "In our tests of r²SCAN on three strongly magnetic metals, the net moment's fall with pressure was within 12% of the measured one in two of them, but three times too small in YFe₂, and in 29 crystals whose d ln m/d ln V was 1 or more, another meta-GGA found no magnetic order in half, and typically differed by a factor of two in the rest."}, "caution": "The crystal's structure or ground state is in some doubt; see the notes after the results.", "values": {"log_moment_slope_with_log_volume": 1.19, "hydrostatic_bulk_modulus_GPa": 96.9}, "structure": {"cell": {"a": 3.193, "b": 13.922, "c": 3.612}, "sites": [["Y", "4i", 0, 0.1312, 0], ["Cu", "2c", 0.5, 0, 0.5], ["B", "4j", 0, 0.2711, 0.5]], "relaxed_in": "r²SCAN", "starting_structure": "a calculated one from the Open Quantum Materials Database"}, "ground_state": {"method": "r²SCAN", "program": "dft", "energy_above_hull_meV_per_atom": 87, "magnetic_order": "ferromagnetic", "kind_of_order_is_decided_in_this_method": false}, "notes_on_the_results": {"notes": ["With 2% less and more volume (steps of 0.02 in ln V), and the shape and atoms relaxed, in the same magnetic order, the pressure changes by +2.02 and −1.86 GPa, which is a bulk modulus of 96.9 GPa. Each 1% of volume changes a by 0.24%, b by 0.46% and c by 0.30%.", "The integral of the spin density's size, which is 0.10 μB per atom, changes by −2.61% when squeezed and by +2.15% when stretched, so d ln m/d ln V is 1.19. The net moment changes by −0.013 and +0.010 μB per formula unit.", "The remaining notes are on the crystal's structure and ground state.", "The magnetic order is undecided, since the lowest states are too close to rank with confidence. DFT often gives a metal weak moments that the real one lacks, so this one's may not be real."]}, "run_times": {"this_property": ["r²SCAN relaxation in a fixed cell, 6 runs (5 atoms, 1,188 k-points, spin-polarised): from 7 s (2 steps) to 46 s (3 steps) on 16 vCPUs, summing to 2.5 min."]}}